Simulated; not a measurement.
{"formula": "Ni31Si12", "space_group": "P321", "property": "plasma frequency and Fermi velocity", "method": {"name": "r²SCAN", "program": "The DFT code and BoltzTraP2 26.3.1", "known_error": "In our tests on 28 metals, its plasma frequencies missed the measured ones by 13% in the median and were mostly too high, most of all in the magnets Fe and FeSn, at 1.7 and 2.6 times the measured."}, "notes": ["BoltzTraP2 interpolated the bands from 429 irreducible k-points. The sums over the Fermi surface are at 300 K, without spin–orbit coupling. The plasma frequency is Drude's, unscreened. All electrons are taken to have one mean free path λ, which isn't calculated. Correlations that make electrons heavier are left out."], "values": {"plasma_frequency_eV": 1.89, "rms_fermi_velocity_1e5_m_per_s": 1.62, "resistivity_times_mean_free_path_1e-16_ohm_m2": 23.8, "lowest_plasma_frequency_eV": 1.7, "highest_plasma_frequency_eV": 1.98, "resistivity_times_mean_free_path_along_best_axis_1e-16_ohm_m2": 21.6, "resistivity_times_mean_free_path_along_worst_axis_1e-16_ohm_m2": 29.9}, "structure": {"cell": {"a": 6.596, "c": 12.156}, "sites": [["Ni", "1a", 0, 0, 0], ["Ni", "2c", 0, 0, 0.4028], ["Ni", "2d", "1/3", "2/3", 0.0669], ["Ni", "2d", "1/3", "2/3", 0.573], ["Ni", "6g", 0.0335, 0.3577, 0.1949], ["Ni", "6g", 0.0364, 0.7022, 0.6979], ["Ni", "6g", 0.0604, 0.6921, 0.9036], ["Ni", "6g", 0.0792, 0.4127, 0.4047], ["Si", "2c", 0, 0, 0.207], ["Si", "2d", "1/3", "2/3", 0.2734], ["Si", "2d", "1/3", "2/3", 0.7748], ["Si", "3e", 0.3509, 0, 0], ["Si", "3f", 0.682, 0, 0.5]], "relaxed_in": "r²SCAN", "starting_structure": "a measured one from the Crystallography Open Database"}, "ground_state": {"method": "r²SCAN", "program": "dft", "energy_above_hull_meV_per_atom": 2, "magnetic_order": "none"}, "notes_on_the_results": {"notes": ["The plasma frequency is 1.98 eV in the ab plane and 1.70 along c, with a root mean square of 1.89. On their own k-mesh, these sums have 0.56 states per eV and atom at the Fermi level.", "The resistivity times λ is 21.6 × 10⁻¹⁶ Ω m² in the ab plane and 29.9 along c, with a harmonic mean of 23.8."]}, "run_times": {"this_property": ["r²SCAN single point with band energies, 11 runs (43 atoms, 144 k-points): from 57 s (bands at 28 k-points) to 3.4 min (bands at 160 k-points) on 16 vCPUs (AMD EPYC), summing to 28 min.", "BoltzTraP2, band interpolation and Boltzmann transport, 4 runs (43 atoms): from 3 s (16 bands, 28 irreducible k-points) to 5 s (17 bands, 429 irreducible k-points) on 4 vCPUs (AMD EPYC), summing to 14 s.", "Together these used 7.4 vCPU-hours."]}}